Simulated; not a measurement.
{"formula": "AuSn", "space_group": "P6_3/mmc", "property": "dilute substitutional solute", "of": {"solute": "Si"}, "method": {"name": "r²SCAN supercell, relaxed in a fixed cell and corrected for its strain", "program": "dft", "known_error": "In pure non-magnetic metals, plain r²SCAN missed 22 measured heats of solution by 0.13 eV on average and up to 0.5, 32 changes of volume by 0.6 Å³ and up to 3.8, with transition metals' the worst, and 18 bindings with a vacancy by 0.07 eV and up to 0.2, and all three heats at saturation were 0.3 to 0.7 eV too high; no compound was checked."}, "notes": ["One atom of Si took the place of one of Sn or Au in a supercell of 48 atoms that repeats every 10.4 Å, and the atoms were relaxed in the fixed cell. Each of two unlike sites was calculated.", "No site between the atoms was calculated. Each relaxation kept its starting symmetry, so a lower form with less would have been missed. Zero-point motion and the entropy of vibrations are left out.", "The values leave out spin–orbit coupling."], "structure": {"cell": {"a": 4.355, "c": 5.602}, "sites": [["Au", "2a", 0, 0, 0], ["Sn", "2c", "1/3", "2/3", 0.25]], "relaxed_in": "r²SCAN", "starting_structure": "a measured one from the Crystallography Open Database"}, "values": {"replaces": "Sn", "heat_of_solution_from_its_element_eV": 0.65, "chemical_potential_of_the_replaced_atom_for_that_heat_from_its_element_eV": -0.26, "heat_of_solution_at_saturation_eV": 0.67, "change_of_volume_Å3_per_solute_atom": -9.6}, "ground_state": {"method": "r²SCAN", "program": "dft", "energy_above_hull_meV_per_atom": 0, "magnetic_order": "none"}, "notes_on_the_results": {"notes": ["Its heat of solution on Sn is 0.65 eV, counted from Si (space group Fd-3m). That is for the growth of the host that favours the solute most, with a chemical potential, counted from the element at 0 K, of −0.26 eV for Sn, in equilibrium with elemental Au. It would be 1.00 eV on Au, in the growth that favours each. At saturation the heat on Sn is 0.67 eV, with chemical potentials, counted from the elements at 0 K, of 0.00 eV for Si and −0.24 eV for Sn, in equilibrium with elemental Si and solid Au₄Si from OQMD. The higher that is, the less dissolves.", "Relaxing moves the nearest atoms: 6 Au by 0.23 Å inwards on average. By the cell's stress and the host's bulk modulus, each atom of Si would shrink the crystal by 9.6 Å³, or 42% of a mean atom's volume. For the fixed cell's strain, 0.01 eV has been taken off its energy there. No moment was put on the solute."]}, "run_times": {"this_property": ["Choice of a supercell: 3 s on 16 vCPUs (Intel Xeon).", "r²SCAN single point, 3 runs (4 atoms, 1,536 k-points): 12 to 15 s each on 4 vCPUs (AMD EPYC), summing to 41 s.", "r²SCAN single point, 2 runs (48 atoms, 128 k-points): 69 to 85 s each on 16 vCPUs (AMD EPYC).", "r²SCAN relaxation in a fixed cell, 4 runs (48 atoms, 3×3×3 k-mesh): from 25 s (3 steps) to 48 s (5 steps) on 16 vCPUs (AMD EPYC), summing to 2.4 min.", "Together these used 84 vCPU-minutes.", "Its runs, timed or not, include those on the perfect crystal, but not any shared ones behind its elements' energies and its competing phases."]}}